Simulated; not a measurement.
{"material": "amorphous Ge₁₉Se₄₄Te₃₇", "family": "infrared chalcogenide glasses", "design": {"base": "Se", "second": "Te", "second_percent": 37, "third": "Ge", "third_percent": 19, "fourth": null, "fourth_percent": 0}, "nominal_atomic_percent": {"Ge": 19.0, "Se": 44.0, "Te": 37.0}, "method": "One cell of this glass, which learned potentials quenched from the melt and DFT then relaxed. One cell's values scatter about the glass's. The melts were cooled under a load, which was chosen to bring six trial glasses near their measured densities. So fast a quench leaves more disorder than a real glass has, and the composition may really crystallise or unmix. The cells were relaxed in r²SCAN+rVV10 at one k-point, without spin, first by VASP and then more tightly by our DFT code, which moved this cell's atoms by up to 1.81 Å. The density, the neighbours, the spectrum and HSE06's levels are our DFT code's, of the cells as it left them. The moduli, the formation energy and any dielectric constant are VASP's, of the cells as VASP had left them. A cell counts as relaxed if no force is over 0.15 eV/Å. A learned potential proposes how the ions follow a strain or a field, and directions in which it slides are pinned. That can leave one cell's modulus a fifth too high. The moduli are Voigt's averages, an upper bound. Neighbours are counted within 0.4 Å of the sum of their covalent radii but not across four-membered rings, and their means are over the atoms. The mean bond length averages each kind of bond's median. The formation energy is from the elements' crystals and molecules, whose runs had their own cutoff and k-meshes, with no correction. The electrons' responses are plain r²SCAN's. The spectrum is our DFT code's, of independent electrons on a 2×2×2 mesh, with the empty bands raised by HSE06's shift. Tauc's line is fitted where α is 100,000 to 400,000 per cm. The index is at 1550 nm, from that spectrum alone. The index leaves out the defects' absorption, below the Tauc gap or under 0.25 eV in r²SCAN. From that cut up to the foot of the range of Tauc's fit, or to 0.2 eV above the cut if that is higher, ε₂ is capped by a curve of Tauc's form, (1 − cut/E)², which is scaled to meet the spectrum there, so that ε₂ falls to zero with no step. That shape is a choice. The cut, and the share of ε₂ that the cap keeps, are the whole glass's. A nearly gapless cell's index can be a fifth from the others'.", "check_against_measurements": {"summary": "Against measurements on chalcogenide films and glasses, this method's mean error, and its root-mean-square error in a change, were: density 3% low and 4% (32 cases, and 1 with no value); Young's modulus 14% low and 20% (32 cases); index 7% high and 11% (18 cases); dielectric constant κ 4% high and 24% (8 cases, and 2 with no value); Tauc gap 22% low and 29% (27 cases). Over amorphous materials of all sorts, they were 1% high and 2% for 50 bond lengths, and 1% high and 13% for 53 coordination numbers. Between like materials the Tauc gap did no better than predicting no change. There were too few cases to judge dielectric constant κ. No formation energy or thermal conductivity was compared. The check didn't have the cap on the spectrum, or our DFT code's relaxation, spectra and levels, so the errors with those are untested.", "properties": {"density": {"bar": "met", "least_change_taken_as_resolved": "10%"}, "Young's modulus": {"bar": "missed, with an error in a change of 20%, against a bar of 13% and 44% for predicting no change", "least_change_taken_as_resolved": "22%"}, "refractive index": {"bar": "missed, with an error in a change of 11%, against a bar of 3.5% and 22% for predicting no change", "least_change_taken_as_resolved": "13%"}, "mean bond length": {"bar": "missed, with an error in a change of 2.7% among films, against a bar of 2% and 22% for predicting no change", "least_change_taken_as_resolved": "4%"}, "mean coordination number": {"bar": "missed, with an error in a change of 13% (15% among films), against a bar of 10% and 69% for predicting no change", "least_change_taken_as_resolved": "17%"}}, "failed": {"Tauc gap, between like materials": "an error in a change of 29%, against a bar of 9% and 24% for predicting no change"}}, "atoms_in_the_cell": {"Ge": 19, "Se": 44, "Te": 37}, "density_g_per_cm3": 4.814, "youngs_modulus_gpa": null, "mean_coordination": 2.42, "mean_bond_length_angstrom": 2.506, "formation_energy_ev_per_atom": -0.06, "refractive_index": 3.12, "tauc_gap_ev": null, "bulk_modulus_gpa": null, "shear_modulus_gpa": null, "hse06_gap_between_levels_at_gamma_ev": 1.091, "failures": ["It gave no response to a field. The electrons didn't reach self-consistency."], "structure_from_the_learned_potential": {"cubic_cell_side_angstrom": 14.859, "positions_angstrom": {"Ge": [[2.145, 5.731, 6.759], [5.059, 6.353, 5.916], [8.239, 13.586, 6.111], [5.229, 1.226, 6.748], [8.394, 8.413, 11.284], [13.995, 1.263, 5.383], [3.666, 6.0, 13.736], [4.341, 13.253, 1.157], [9.163, 10.305, 4.447], [7.085, 5.796, 0.512], [5.276, 1.104, 3.118], [2.827, 2.381, 8.386], [13.768, 4.778, 5.487], [14.773, 13.477, 6.739], [10.327, 14.199, 12.243], [9.168, 11.371, 11.792], [9.723, 13.209, 2.639], [3.976, 4.19, 1.749], [12.034, 3.019, 2.98]], "Se": [[11.938, 8.442, 6.432], [10.966, 11.791, 4.089], [12.269, 5.32, 3.696], [11.569, 0.511, 10.535], [1.984, 13.72, 1.355], [8.103, 9.79, 13.198], [9.81, 3.184, 2.04], [14.841, 4.381, 13.351], [0.055, 14.158, 4.445], [4.887, 13.654, 3.478], [0.203, 6.736, 5.826], [2.887, 1.031, 6.433], [12.373, 4.033, 7.285], [6.106, 13.937, 7.209], [1.427, 4.289, 8.505], [9.965, 6.597, 11.746], [3.192, 2.137, 2.634], [8.447, 12.094, 0.972], [13.592, 2.392, 1.375], [1.837, 6.853, 0.171], [6.396, 7.76, 10.183], [9.358, 10.043, 9.825], [5.187, 2.785, 8.581], [3.053, 5.913, 11.46], [3.967, 13.488, 12.484], [11.293, 12.054, 12.624], [6.805, 1.255, 1.343], [7.917, 11.216, 6.255], [5.53, 14.812, 14.614], [6.181, 4.848, 2.522], [10.081, 14.51, 7.344], [3.964, 3.738, 14.3], [11.69, 1.606, 4.837], [2.502, 5.993, 2.311], [5.677, 7.263, 14.121], [13.053, 11.806, 6.837], [14.099, 0.709, 7.69], [3.63, 7.431, 7.509], [8.186, 13.485, 11.39], [0.43, 3.134, 4.744], [8.404, 14.666, 3.989], [6.347, 2.261, 4.942], [7.593, 3.802, 14.026], [3.568, 4.616, 5.219]], "Te": [[2.528, 10.472, 3.056], [4.79, 0.46, 10.886], [9.391, 7.039, 0.908], [12.156, 8.077, 12.131], [0.559, 10.242, 5.091], [11.594, 14.461, 1.308], [12.735, 7.915, 14.829], [0.736, 12.99, 10.253], [9.787, 7.883, 5.158], [13.055, 11.41, 1.699], [2.033, 12.46, 7.835], [7.822, 9.919, 2.203], [7.28, 4.614, 11.566], [1.439, 0.48, 14.367], [11.293, 12.615, 8.492], [4.64, 10.389, 4.797], [13.841, 2.371, 12.091], [13.263, 5.585, 9.108], [4.734, 10.74, 0.55], [9.938, 0.801, 14.368], [7.231, 5.39, 6.976], [14.264, 13.687, 13.281], [11.049, 2.946, 11.137], [5.678, 7.995, 3.938], [13.46, 5.105, 0.638], [13.796, 9.157, 3.118], [14.776, 11.205, 14.335], [10.456, 4.536, 14.823], [7.64, 7.938, 7.843], [14.231, 10.545, 10.474], [11.4, 7.56, 8.813], [4.847, 11.412, 11.216], [8.257, 2.373, 10.4], [0.64, 6.86, 11.774], [1.679, 9.093, 10.304], [2.127, 1.277, 10.64], [3.27, 9.994, 12.916]]}}, "structure_relaxed_by_dft": {"cubic_cell_side_angstrom": 14.893, "positions_angstrom": {"Ge": [[2.139, 5.577, 6.902], [5.014, 6.35, 6.196], [8.408, 13.537, 6.094], [5.356, 1.049, 6.675], [8.221, 8.702, 11.389], [13.895, 1.24, 5.39], [3.789, 5.955, 13.672], [4.293, 13.397, 1.255], [9.345, 10.364, 4.402], [7.123, 5.781, 0.342], [5.362, 1.225, 3.11], [2.843, 2.139, 8.218], [13.836, 4.699, 5.572], [14.425, 13.394, 6.731], [10.413, 14.441, 12.412], [9.142, 11.603, 11.932], [10.06, 13.161, 2.639], [4.135, 4.319, 1.74], [12.096, 3.215, 2.941]], "Se": [[12.005, 8.375, 6.294], [11.316, 11.619, 3.913], [12.674, 5.419, 3.635], [11.393, 0.873, 10.607], [1.926, 13.862, 1.467], [8.157, 10.0, 13.374], [9.95, 3.493, 1.98], [0.586, 3.794, 13.262], [14.496, 14.064, 4.423], [4.856, 13.842, 3.548], [0.217, 6.632, 6.055], [3.023, 0.853, 6.223], [12.365, 3.955, 7.33], [6.207, 13.764, 7.054], [1.457, 4.029, 8.567], [9.654, 6.791, 11.603], [3.291, 2.312, 2.679], [8.928, 11.95, 0.95], [13.722, 2.252, 1.47], [1.951, 6.852, 0.064], [6.07, 8.227, 10.443], [9.141, 10.347, 9.918], [5.191, 2.501, 8.598], [3.15, 5.721, 11.411], [3.66, 13.526, 12.673], [11.348, 12.235, 12.594], [6.888, 1.226, 1.325], [8.566, 11.203, 6.506], [5.438, 0.049, 14.704], [6.368, 4.859, 2.424], [10.031, 14.808, 7.29], [4.072, 3.74, 14.361], [11.66, 1.809, 4.802], [3.005, 6.409, 2.165], [5.699, 7.326, 14.096], [12.631, 11.855, 7.248], [14.006, 0.642, 7.704], [3.471, 7.385, 7.685], [8.22, 13.761, 11.659], [0.481, 3.011, 4.879], [8.49, 14.431, 3.888], [6.517, 2.222, 4.972], [7.718, 3.959, 13.842], [3.642, 4.566, 5.385]], "Te": [[2.506, 10.547, 3.109], [4.589, 0.423, 11.085], [9.06, 7.314, 1.197], [11.878, 8.293, 11.641], [0.073, 10.292, 4.651], [11.916, 14.326, 1.3], [12.924, 7.955, 14.18], [0.763, 12.618, 9.995], [10.043, 7.888, 4.75], [12.614, 10.376, 0.813], [1.732, 12.235, 7.431], [7.445, 10.67, 2.575], [7.014, 4.86, 11.518], [1.362, 0.524, 14.491], [11.106, 13.108, 8.817], [4.468, 10.318, 5.019], [13.714, 2.283, 12.187], [12.96, 5.613, 9.143], [4.699, 10.895, 0.716], [10.449, 1.059, 14.526], [7.105, 5.605, 7.563], [14.428, 13.71, 13.147], [10.797, 3.118, 11.714], [5.762, 8.022, 4.303], [0.13, 4.4, 0.888], [13.886, 8.72, 2.714], [0.091, 11.259, 14.192], [10.963, 5.458, 0.567], [7.129, 8.275, 8.114], [14.264, 10.152, 10.025], [11.044, 7.472, 8.524], [4.739, 11.484, 11.483], [8.224, 2.727, 10.324], [0.722, 6.405, 11.919], [1.689, 8.816, 10.591], [1.969, 0.852, 10.308], [3.117, 9.93, 13.019]]}}, "structure_as_vasp_had_left_it": {"cubic_cell_side_angstrom": 14.89, "positions_angstrom": {"Ge": [[2.191, 5.664, 6.794], [5.1, 6.38, 6.015], [8.314, 13.588, 6.067], [5.311, 1.127, 6.696], [8.467, 8.514, 11.309], [13.915, 1.264, 5.414], [3.605, 5.955, 13.829], [4.294, 13.295, 1.181], [9.292, 10.369, 4.435], [7.017, 5.681, 0.418], [5.31, 1.113, 3.103], [2.887, 2.269, 8.323], [13.821, 4.757, 5.55], [14.551, 13.432, 6.719], [10.363, 14.37, 12.269], [9.24, 11.468, 11.864], [9.941, 13.193, 2.59], [3.98, 4.191, 1.834], [12.024, 3.161, 3.058]], "Se": [[12.106, 8.365, 6.209], [11.178, 11.757, 4.033], [12.275, 5.41, 3.844], [11.511, 0.754, 10.556], [1.941, 13.82, 1.367], [8.248, 9.835, 13.282], [9.783, 3.282, 2.156], [0.024, 4.34, 13.489], [14.568, 14.124, 4.41], [4.863, 13.71, 3.488], [0.273, 6.686, 5.854], [2.962, 0.954, 6.345], [12.511, 3.998, 7.409], [6.133, 13.835, 7.062], [1.517, 4.198, 8.544], [10.033, 6.681, 11.577], [3.211, 2.144, 2.728], [8.867, 11.964, 0.886], [13.612, 2.575, 1.448], [1.81, 6.841, 0.261], [6.376, 8.007, 10.259], [9.435, 10.173, 9.876], [5.26, 2.602, 8.605], [2.932, 5.729, 11.576], [3.856, 13.478, 12.547], [11.367, 12.233, 12.626], [6.805, 1.232, 1.302], [8.267, 11.241, 6.407], [5.461, 14.825, 14.621], [6.21, 4.839, 2.507], [9.986, 14.749, 7.319], [3.931, 3.706, 14.427], [11.631, 1.719, 4.887], [2.552, 6.028, 2.395], [5.631, 7.217, 14.109], [12.75, 11.866, 7.143], [14.088, 0.677, 7.716], [3.597, 7.435, 7.546], [8.237, 13.583, 11.432], [0.416, 3.075, 4.774], [8.429, 14.512, 3.87], [6.448, 2.218, 4.927], [7.496, 3.721, 13.914], [3.668, 4.59, 5.283]], "Te": [[2.501, 10.599, 3.455], [4.765, 0.405, 10.964], [9.292, 6.971, 0.674], [12.144, 8.229, 12.034], [0.236, 10.291, 5.104], [11.736, 14.591, 1.285], [12.55, 7.944, 14.75], [0.826, 12.771, 10.06], [9.844, 7.923, 5.09], [13.049, 11.303, 1.45], [1.861, 12.304, 7.455], [7.663, 10.253, 2.372], [7.175, 4.736, 11.556], [1.342, 0.475, 14.384], [11.127, 12.984, 8.728], [4.667, 10.426, 5.117], [13.833, 2.397, 12.312], [13.399, 5.678, 9.1], [4.695, 10.766, 0.683], [9.98, 0.863, 14.441], [7.195, 5.444, 7.234], [14.471, 13.518, 13.059], [11.144, 3.204, 11.26], [5.682, 8.087, 4.088], [13.427, 5.232, 0.657], [13.986, 9.111, 2.825], [0.108, 11.174, 14.289], [10.416, 4.454, 14.862], [7.619, 8.031, 7.962], [14.379, 10.309, 10.016], [11.499, 7.584, 8.627], [4.959, 11.409, 11.446], [8.389, 2.645, 10.312], [0.613, 6.821, 11.87], [1.833, 8.95, 10.434], [2.114, 1.113, 10.523], [3.286, 9.971, 13.041]]}}, "notes_on_the_results": {"why_null": "Values of tauc_gap_ev that aren't known to be sound are left out. Values of youngs_modulus_gpa, bulk_modulus_gpa and shear_modulus_gpa that aren't known to be sound are left out."}, "run_times": ["melt and quench on a learned NEP in LAMMPS, and an anneal on PET-MAD-S 1.6, 6 runs (100 atoms): 1,339 to 1,713 s each on 4 vCPUs (AMD EPYC).", "r²SCAN+rVV10 relaxation in our DFT code, 6 runs (100 atoms): 111 to 396 s each on 8 vCPUs (AMD EPYC).", "r²SCAN optical spectrum and HSE06 levels in our DFT code, 6 runs (100 atoms): 119 to 234 s each on 16 vCPUs (AMD EPYC, Intel Xeon)."]}